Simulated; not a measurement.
{"formula": "Cs3Mo2Br9", "space_group": "P6_3/mmc", "property": "magnetocrystalline anisotropy and orbital moments", "method": {"name": "r²SCAN with spin–orbit coupling, in the projected form, by second variation, without the spins' canting", "program": "dft", "known_error": "On insulators with first-row d³ or high-spin d⁵ ions in our tests, it missed the measured anisotropy by up to 0.35 meV per magnetic atom. On eight of those in the DFT code, second variation missed by up to 0.13 meV, which was half of that crystal's measured value, and gave the wrong sign for one with a tiny anisotropy. r²SCAN has no unique form for spins that can tilt. On 60 random magnets with small cells, in the DFT code but with older PAW data and coarser k-meshes, the spin–orbit part in its multicollinear form, which we trust less, differed from the projected form's by a median of 21%, and had the other sign for 6."}, "notes": ["These values belong to the calculated collinear order, which may well not be the real one, and another order would have others.", "Spin–orbit coupling is added to the collinear state by second variation. In r²SCAN the spin moments within atomic spheres are Mo ±2.10 μB. This calculation leaves out the U, so its moments and gap differ from the ground state's. Without spin–orbit coupling, and on a rough k-mesh, the gap is about 2.4 eV.", "With 4d and 5d ions we have set three insulators against measurements, whose sizes are uncertain by a factor of two or three. For SrRu₂O₆ and NaOsO₃ r²SCAN gave the measured easy axis, but a smaller size, by up to about five times, or fifteen with canting left out. For (NH₄)₂ReF₆, with rubidium standing in for its ammonium, it gave about twice the size that a powder's susceptibility suggests, and the other sign.", "The anisotropy is for 0 K, and includes the dipolar energy. We haven't tested the orbital moments against measurements.", "An element's sites are numbered as they come in the structure.", "The remaining notes are on the crystal's structure and ground state.", "r²SCAN+U+rVV10 can choose the wrong magnetic order, or give one to a crystal that really has none."], "caution": "The crystal's structure or ground state is in some doubt; see the notes after the results.", "values": {"anisotropy_constant_MJ_per_m3": 0.01, "anisotropy_energy_meV_per_magnetic_atom": 0.015, "easy_axis": "c", "hard_axis": "[120]", "direction_is_clear_of_the_known_error": false, "orbital_moments_μB": {"spins along c": {"Mo": -0.011, "Br2": 0.002}, "spins along a": {"Mo": -0.012, "Br2": 0.003}}}, "structure": {"cell": {"a": 7.562, "c": 18.949}, "sites": [["Cs", "2b", 0, 0, 0.25], ["Cs", "4f", "1/3", "2/3", 0.0732], ["Mo", "4f", "1/3", "2/3", 0.6621], ["Br", "6h", 0.5046, 0.0092, 0.25], ["Br", "12k", 0.17, 0.34, 0.5878]], "relaxed_in": "r²SCAN+U+rVV10 (U = 2.7 eV on Mo)", "starting_structure": "a measured one from the Crystallography Open Database"}, "ground_state": {"method": "r²SCAN+U+rVV10", "program": "dft", "energy_above_hull_meV_per_atom": 0, "magnetic_order": "antiferromagnetic"}, "notes_on_the_results": {"notes": ["In the calculated order, spins are opposed in all of the Mo–Mo pairs at 3.33 Å. The real crystal's pattern can be another.", "The easiest direction comes out as c. Spins along a cost 0.0150 meV per magnetic atom more, and along [120], the hardest, 0.0184. The barrier between the first two is K = 0.0103 MJ/m³, to within about 0.0001 from the k-points and their smearing. K is less than semilocal functionals usually miss by in an insulator, so which direction is easier isn't settled. The order has less symmetry than the crystal, and this is for the domain whose spins are reversed by the shortest step along [110] and kept by that along a.", "In meV per magnetic atom, the energy along a less that along c is made of +0.0310 from spin–orbit coupling in second variation and −0.0160 from the dipolar fields between the atoms (without a sample's shape). Half the change in each element's spin–orbit energy is Cs +0.0046, Mo +0.0501, Br −0.0287. That splits what two elements cause together equally between them, and would add up to the first part if second order were exact.", "Orbital moments are means over a site's atoms, projected on orthogonalised (Löwdin) atomic orbitals, in second variation, and positive where parallel to the atom's spin.", "The dipolar part is summed over the spin density of the run without spin–orbit coupling. It leaves out each atom's field on itself, taking an atom to be all the points that lie nearest to it. With touching spheres as the atoms, it would be −0.0162 meV per magnetic atom, in place of −0.0160.", "In its projected form, r²SCAN sees the spin density only along the direction that is being tested, so a tilt of the spins away from that direction has no exchange field. Symmetry lets the spins cant when they lie along some of these directions. The projected form leaves out the energy of that canting, which can exceed the whole anisotropy, and reverse its sign. Second variation in the multicollinear form, which includes canting but can also give an ion a false anisotropy, above all one of spin ½, would make the whole energy along a less that along c +0.0048 meV per magnetic atom, in place of +0.0150.", "The finest k-mesh has 48 points, with a smearing of 0.05 eV. The directions are compared by their free energies at that smearing. The PAW data and the cutoff, of 495 eV, are the defaults of the DFT code.", "The remaining notes are on the crystal's structure and ground state.", "The gap in r²SCAN+U+rVV10 may be too narrow, but a U on Mo or W can also open a gap in a crystal that is really a metal.", "A U works against bonds between atoms of Mo or W, and favours moments in their place: in our tests with r²SCAN, it removed the pairs of MoO₂'s measured structure, and took the real La₂Mo₂O₇ from 9 to 67 meV per atom above the hull. Here such atoms have moments and lie near enough to bond, so those moments, the structure and any gap may be false, and the crystal may seem more stable than it is."]}, "run_times": {"this_property": ["r²SCAN single point (56 atoms, 6 k-points, spin-polarised): 32 s on 16 vCPUs (Intel Xeon).", "NumPy and SciPy, dipolar sum over the spin density: 67 s on 16 vCPUs (Intel Xeon).", "r²SCAN single point with force-theorem magnetic anisotropy, continued from the converged state, 3 runs (56 atoms, 6 k-points, spin-polarised): from 2.2 min to 10 min (48-point k-mesh for the non-self-consistent bands) on 16 vCPUs (Intel Xeon), summing to 20 min.", "Together these used 5.8 vCPU-hours."]}}